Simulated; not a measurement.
{"material": "V₄As₃ on ZnO(10-10)", "family": "contacts to zinc oxide and gallium oxide", "design": {"semiconductor": "ZnO", "face": "(10-10)", "contact": "V4As3"}, "name": "V₄As₃ on ZnO(10-10)", "semiconductor": "ZnO", "semiconductor_face": "(10-10)", "contact": "V4As3", "contact_structure": "relaxed from COD 1527137", "contact_space_group": "C2/m", "spin": "none, so any magnetic order is left out", "terminating_element": null, "segregated_element": null, "method": "Periodic cells of alternating semiconductor and contact, each with two interfaces and its own orientation of the contact, which takes the strain. The learned potential PET-MAD chose each cell's endings and arrangement. Our DFT code then relaxed all but the semiconductor's middle in r²SCAN (PAW, 480 eV). A barrier joins r²SCAN's Fermi level to the bulk's HSE06 band edges through the electrostatic potential in that middle, with spin–orbit coupling in the valence edge. It and the interface energy are means of the cell's two interfaces. The interface energy is against the bulk semiconductor and the strained contact, whose strain energy is the learned potential's, at the chemical potentials given, which are in the middle of any range that is left free, and against the pure element for any added atoms. That with no reservoir has each cell at the potentials that favour it least, of those that the two crystals allow. A relaxation has settled once its forces are under 0.12 eV/Å and the next step promises under 0.03 eV, or once they are under 0.35 eV/Å and two steps have gained under 0.03 eV.", "check_against_measurements": {"summary": "This method failed its comparison with measurements on such contacts. Against published electron barriers of 28 contacts on ZnO and β-Ga₂O₃, it was 0.57 eV off (root mean square), and 0.28 eV too low on average. The difference between two contacts was 0.75 eV off, which is worse than the 0.25 eV of predicting none, as it makes barriers vary with the metal far more than measured ones do. Compounds and interface energies are unchecked. That comparison came before the search was made to favour stoichiometric faces, and a rerun of most of its cases was still worse than predicting none. The calculated gaps of ZnO and β-Ga₂O₃ are only 2.50 and 4.19 eV, against a measured 3.35 (as quoted in Allen's thesis, University of Canterbury, 2008) and 4.88 (as quoted by Mock et al., Physical Review B 96, 245205, 2017), so hole barriers are probably too low. So these values are this method's, and aren't known to be a real contact's.", "properties": {}}, "notes": ["with one cell, the barrier is that of the arrangement found, and another search could give a different one", "arsenic's chemical potential is against its layers as r²SCAN relaxed them, which lie much further apart than in grey arsenic", "every interface is clean and at 0 K; the search lets the outer 3 to 4 Å of each crystal mix, which for a reactive metal can take up most or all of the contact, as that may be only 11 Å thick", "the search is short and can miss the lowest arrangement, and the barriers have no image lowering or band bending", "the k-mesh is shifted to leave out the zone's centre, so states at a band's very edge aren't sampled; a negative barrier means that the Fermi level lies in the band, and its size is rough", "VASP supplied the band edges' small steps from the k-mesh to the true extrema, and the spin–orbit shift", "in choosing the cells, any more or less O than a stoichiometric face has was priced at whichever end of the semiconductor's range of chemical potentials favours it least"], "caution": "Some of these results are doubtful; see the notes after them.", "electron_barrier_eV": 0.08, "hole_barrier_eV": 2.42, "hse06_band_gap_eV": 2.5, "interface_energy_J_per_m2": 0.94, "interface_energy_with_no_reservoir_J_per_m2": 0.99, "values_are": "means over the cells", "cells_without_a_result": 0, "barrier_standard_error_eV": 0.27, "barrier_standard_error_is": "from the 0.27 eV by which such a contact's cells usually scatter", "chemical_potentials_against_the_elements_eV": {"Zn": -1.64, "O": -1.64, "V": -0.47, "As": -0.63}, "cells": [{"contact_face": "(001)", "contact_strains_percent": [3.6, -5.9], "area_angstrom2": 67.7, "formula": "As30O64V39Zn64", "electron_barrier_eV": 0.08, "hole_barrier_eV": 2.42, "interface_energy_J_per_m2": 0.94, "k_mesh": [4, 4, 1], "largest_force_eV_per_angstrom": 0.098, "relaxation_settled": true, "thickest_mixed_layer_angstrom": 0.0, "contact_atoms": 69, "contact_atoms_over_3.6_angstrom_from_the_semiconductors": 51, "structure_from_the_learned_potential": {"lattice_angstrom": [[6.478, 5.226, 0.0], [-6.478, 5.226, 0.0], [2.459, -2.558, 38.121]], "species": ["V", "V", "V", "V", "V", "V", "V", "V", "V", "As", "As", "As", "V", "As", "As", "V", "V", "As", "O", "O", "Zn", "Zn", "O", "Zn", "O", "Zn", "O", "Zn", "Zn", "O", "O", "Zn", "Zn", "O", "Zn", "O", "O", "O", "Zn", "Zn", "O", "Zn", "O", "O", "O", "O", "Zn", "Zn", "Zn", "Zn", "Zn", "O", "Zn", "O", "Zn", "O", "Zn", "O", "Zn", "O", "Zn", "O", "Zn", "O", "Zn", "O", "Zn", "O", "Zn", "O", "Zn", "O", "Zn", "O", "Zn", "O", "Zn", "O", "Zn", "O", "Zn", "O", "Zn", "O", "Zn", "O", "Zn", "O", "Zn", "O", "Zn", "O", "Zn", "O", "Zn", "O", "Zn", "O", "Zn", "O", "Zn", "O", "Zn", "O", "Zn", "O", "Zn", "O", "Zn", "O", "Zn", "O", "Zn", "O", "Zn", "Zn", "Zn", "Zn", "O", "O", "O", "O", "Zn", "O", "Zn", "Zn", "O", "O", "Zn", "O", "O", "Zn", "Zn", "O", "O", "Zn", "Zn", "O", "O", "Zn", "Zn", "O", "Zn", "Zn", "O", "O", "As", "V", "V", "As", "As", "V", "As", "As", "As", "V", "V", "V", "V", "V", "V", "V", "V", "V", "As", "As", "As", "V", "V", "V", "As", "As", "As", "V", "V", "V", "As", "As", "As", "V", "V", "V", "As", "As", "As", "V", "V", "V", "As", "As", "As", "V", "V", "V", "As", "As", "As"], "cartesian_positions_angstrom": [[-0.168, 0.611, -14.985], [-0.078, 4.186, -14.934], [-0.086, 7.507, -14.915], [-2.153, 2.633, -14.546], [4.326, 3.807, -14.511], [-2.154, 5.835, -14.468], [2.202, 5.852, -14.137], [-4.216, 4.133, -14.075], [2.294, 2.322, -14.045], [0.039, 2.365, -13.111], [0.016, 9.338, -13.088], [-0.067, 5.826, -12.953], [4.673, 5.887, -13.084], [2.855, 7.559, -12.469], [2.882, 4.157, -12.439], [-1.752, 3.839, -12.335], [-1.746, 7.766, -12.322], [-3.485, 5.827, -12.274], [-1.596, 3.477, -10.425], [-1.605, 8.172, -10.381], [4.825, 4.979, -10.332], [-4.833, 5.204, -10.178], [1.644, 8.535, -10.121], [-1.636, 5.419, -10.052], [1.566, 3.208, -10.088], [1.654, 5.088, -10.053], [-0.092, 0.577, -9.465], [-0.082, 2.569, -9.408], [3.274, 7.841, -9.412], [3.324, 5.842, -9.379], [0.06, 5.867, -9.291], [0.09, 7.834, -9.324], [3.168, 2.585, -9.278], [-3.266, 5.863, -9.157], [-0.012, 10.449, -7.499], [-0.036, 3.205, -7.516], [-3.211, 3.191, -7.499], [-0.02, 8.474, -7.473], [3.263, 5.241, -7.443], [0.004, 5.175, -7.402], [3.255, 3.266, -7.447], [-3.25, 5.155, -7.33], [1.63, 5.853, -6.549], [4.877, 5.847, -6.54], [-4.897, 5.856, -6.542], [-1.606, 5.845, -6.514], [1.605, 2.616, -6.558], [1.619, 7.838, -6.556], [-1.618, 7.829, -6.516], [-1.616, 2.594, -6.516], [1.623, 5.227, -4.656], [1.616, 3.246, -4.692], [-1.617, 5.223, -4.633], [-1.619, 3.247, -4.671], [4.861, 5.226, -4.655], [-1.619, 8.474, -4.665], [-4.867, 5.227, -4.653], [1.622, 8.471, -4.692], [0.0, 2.62, -3.74], [0.0, 0.64, -3.74], [-3.239, 2.62, -3.74], [3.239, 5.866, -3.74], [3.239, 2.62, -3.74], [-3.239, 5.866, -3.74], [0.0, 7.846, -3.74], [0.0, 5.866, -3.74], [3.239, 5.233, -1.87], [3.239, 3.253, -1.87], [0.0, 5.233, -1.87], [0.0, 3.253, -1.87], [0.0, 0.008, -1.87], [0.0, 8.479, -1.87], [-3.239, 5.233, -1.87], [-3.239, 3.253, -1.87], [1.619, 2.62, -0.935], [-4.858, 5.866, -0.935], [-1.619, 2.62, -0.935], [4.858, 5.866, -0.935], [-1.619, 7.846, -0.935], [-1.619, 5.866, -0.935], [1.619, 7.846, -0.935], [1.619, 5.866, -0.935], [4.858, 5.233, 0.935], [-1.619, 8.479, 0.935], [1.619, 5.233, 0.935], [1.619, 3.253, 0.935], [-4.858, 5.233, 0.935], [1.619, 8.479, 0.935], [-1.619, 5.233, 0.935], [-1.619, 3.253, 0.935], [3.239, 2.62, 1.87], [-3.239, 5.866, 1.87], [0.0, 2.62, 1.87], [0.0, 0.64, 1.87], [0.0, 7.846, 1.87], [0.0, 5.866, 1.87], [-3.239, 2.62, 1.87], [3.239, 5.866, 1.87], [0.0, 0.008, 3.74], [0.0, 8.479, 3.74], [3.239, 5.233, 3.74], [3.239, 3.253, 3.74], [-3.239, 5.233, 3.74], [-3.239, 3.253, 3.74], [0.0, 5.233, 3.74], [0.0, 3.253, 3.74], [-1.613, 7.842, 4.652], [-1.621, 5.859, 4.694], [1.616, 2.613, 4.636], [-4.858, 5.862, 4.67], [1.617, 7.838, 4.651], [1.618, 5.861, 4.667], [-1.621, 2.616, 4.657], [4.862, 5.86, 4.693], [-4.86, 5.21, 6.515], [1.616, 5.218, 6.519], [-1.614, 5.229, 6.558], [4.877, 5.234, 6.56], [1.601, 3.236, 6.516], [-1.592, 8.474, 6.538], [1.599, 8.462, 6.534], [-1.622, 3.244, 6.548], [-3.236, 7.778, 7.34], [3.222, 5.881, 7.447], [-0.002, 2.57, 7.419], [3.218, 7.855, 7.427], [0.022, 5.863, 7.486], [-3.263, 5.811, 7.497], [0.004, 7.841, 7.482], [0.042, 0.598, 7.52], [3.245, 3.245, 9.172], [3.319, 5.19, 9.275], [-0.084, 5.222, 9.339], [-0.064, 3.257, 9.31], [-3.335, 3.24, 9.357], [-3.272, 5.239, 9.4], [-6.386, 5.2, 9.416], [0.07, 8.429, 9.438], [4.912, 5.829, 10.084], [-1.669, 2.489, 10.068], [1.624, 2.835, 10.115], [-1.644, 5.924, 10.136], [-1.652, 7.826, 10.184], [1.629, 7.575, 10.256], [1.626, 5.561, 10.406], [-4.862, 6.1, 10.454], [3.548, 3.254, 12.294], [-4.658, 6.424, 12.356], [1.831, 5.242, 12.367], [3.689, 6.852, 12.428], [-2.737, 4.978, 12.467], [1.864, 8.597, 12.758], [0.186, 3.251, 12.938], [0.06, 6.816, 13.105], [0.008, 10.215, 13.154], [4.195, 5.024, 14.057], [-2.21, 6.766, 14.096], [-2.044, 3.293, 14.154], [2.235, 3.227, 14.467], [2.241, 6.861, 14.518], [-4.232, 4.986, 14.55], [0.225, 4.948, 14.896], [0.197, 1.625, 14.932], [0.159, 8.49, 15.028], [-2.098, 5.051, 15.94], [-2.166, 8.515, 15.888], [4.36, 6.74, 15.916], [2.689, 5.041, 16.584], [-3.774, 3.289, 16.587], [-3.789, 6.751, 16.596], [-5.536, 5.04, 16.628], [0.98, 3.288, 16.624], [0.953, 6.742, 16.623], [5.206, 4.946, 17.47], [-1.263, 3.268, 17.394], [-1.263, 6.867, 17.464], [3.15, 4.997, 19.01], [-3.339, 3.286, 18.988], [-3.323, 6.797, 19.01], [-5.162, 5.095, 19.04], [1.257, 3.286, 19.075], [1.313, 6.701, 19.044], [-0.608, 5.025, 19.123], [-0.5, 8.511, 19.26], [-0.606, 1.54, 19.129], [-2.666, 5.016, 20.702], [-2.591, 8.5, 20.751], [3.807, 6.791, 20.704], [-4.891, 5.082, 21.492], [1.632, 3.288, 21.503], [1.581, 6.705, 21.503], [-0.136, 4.942, 21.544], [-0.108, 8.507, 21.837], [-0.136, 1.631, 21.543], [4.686, 5.08, 22.215], [-1.829, 3.289, 22.253], [-1.785, 6.709, 22.236]]}, "structure_relaxed_in_r2scan": {"lattice_angstrom": [[6.478, 5.226, 0.0], [-6.478, 5.226, 0.0], [2.506, -2.612, 38.142]], "species": ["V", "V", "V", "V", "V", "V", "V", "V", "V", "As", "As", "As", "V", "As", "As", "V", "V", "As", "O", "O", "Zn", "Zn", "O", "Zn", "O", "Zn", "O", "Zn", "Zn", "O", "O", "Zn", "Zn", "O", "Zn", "O", "O", "O", "Zn", "Zn", "O", "Zn", "O", "O", "O", "O", "Zn", "Zn", "Zn", "Zn", "Zn", "O", "Zn", "O", "Zn", "O", "Zn", "O", "Zn", "O", "Zn", "O", "Zn", "O", "Zn", "O", "Zn", "O", "Zn", "O", "Zn", "O", "Zn", "O", "Zn", "O", "Zn", "O", "Zn", "O", "Zn", "O", "Zn", "O", "Zn", "O", "Zn", "O", "Zn", "O", "Zn", "O", "Zn", "O", "Zn", "O", "Zn", "O", "Zn", "O", "Zn", "O", "Zn", "O", "Zn", "O", "Zn", "O", "Zn", "O", "Zn", "O", "Zn", "O", "Zn", "Zn", "Zn", "Zn", "O", "O", "O", "O", "Zn", "O", "Zn", "Zn", "O", "O", "Zn", "O", "O", "Zn", "Zn", "O", "O", "Zn", "Zn", "O", "O", "Zn", "Zn", "O", "Zn", "Zn", "O", "O", "As", "V", "V", "As", "As", "V", "As", "As", "As", "V", "V", "V", "V", "V", "V", "V", "V", "V", "As", "As", "As", "V", "V", "V", "As", "As", "As", "V", "V", "V", "As", "As", "As", "V", "V", "V", "As", "As", "As", "V", "V", "V", "As", "As", "As", "V", "V", "V", "As", "As", "As"], "cartesian_positions_angstrom": [[-0.174, 0.68, -15.033], [-0.142, 4.232, -14.955], [-0.142, 7.587, -14.954], [-2.158, 2.54, -14.528], [4.323, 4.044, -14.485], [-2.162, 5.887, -14.475], [2.175, 5.92, -14.129], [-4.2, 4.163, -14.052], [2.317, 2.422, -14.015], [0.062, 2.402, -13.119], [0.022, 9.43, -13.109], [-0.102, 5.896, -12.982], [4.683, 5.99, -12.88], [2.812, 7.607, -12.446], [2.857, 4.255, -12.426], [-1.725, 3.844, -12.366], [-1.727, 7.89, -12.339], [-3.435, 5.884, -12.289], [-1.601, 3.538, -10.425], [-1.614, 8.208, -10.371], [4.839, 5.017, -10.325], [-4.82, 5.249, -10.202], [1.662, 8.579, -10.096], [-1.637, 5.512, -10.157], [1.575, 3.279, -10.048], [1.66, 5.159, -10.074], [-0.076, 0.622, -9.448], [-0.093, 2.621, -9.437], [3.307, 7.896, -9.403], [3.336, 5.889, -9.354], [0.051, 5.909, -9.3], [0.089, 7.874, -9.341], [3.173, 2.621, -9.279], [-3.254, 5.901, -9.164], [-0.003, 10.48, -7.515], [-0.041, 3.225, -7.506], [-3.206, 3.217, -7.474], [-0.022, 8.502, -7.467], [3.264, 5.268, -7.453], [-0.002, 5.196, -7.44], [3.263, 3.294, -7.428], [-3.24, 5.184, -7.358], [1.622, 5.869, -6.546], [4.883, 5.862, -6.529], [-4.887, 5.875, -6.534], [-1.599, 5.864, -6.509], [1.606, 2.636, -6.573], [1.615, 7.854, -6.568], [-1.612, 7.844, -6.522], [-1.61, 2.607, -6.514], [1.621, 5.232, -4.674], [1.615, 3.25, -4.685], [-1.616, 5.229, -4.648], [-1.619, 3.254, -4.656], [4.861, 5.227, -4.665], [-1.618, 8.478, -4.654], [-4.866, 5.232, -4.668], [1.621, 8.475, -4.685], [0.0, 2.62, -3.74], [0.0, 0.64, -3.74], [-3.239, 2.62, -3.74], [3.239, 5.866, -3.74], [3.239, 2.62, -3.74], [-3.239, 5.866, -3.74], [0.0, 7.846, -3.74], [0.0, 5.866, -3.74], [3.239, 5.233, -1.87], [3.239, 3.253, -1.87], [0.0, 5.233, -1.87], [0.0, 3.253, -1.87], [0.0, 0.008, -1.87], [0.0, 8.479, -1.87], [-3.239, 5.233, -1.87], [-3.239, 3.253, -1.87], [1.619, 2.62, -0.935], [-4.858, 5.866, -0.935], [-1.619, 2.62, -0.935], [4.858, 5.866, -0.935], [-1.619, 7.846, -0.935], [-1.619, 5.866, -0.935], [1.619, 7.846, -0.935], [1.619, 5.866, -0.935], [4.858, 5.233, 0.935], [-1.619, 8.479, 0.935], [1.619, 5.233, 0.935], [1.619, 3.253, 0.935], [-4.858, 5.233, 0.935], [1.619, 8.479, 0.935], [-1.619, 5.233, 0.935], [-1.619, 3.253, 0.935], [3.239, 2.62, 1.87], [-3.239, 5.866, 1.87], [0.0, 2.62, 1.87], [0.0, 0.64, 1.87], [0.0, 7.846, 1.87], [0.0, 5.866, 1.87], [-3.239, 2.62, 1.87], [3.239, 5.866, 1.87], [0.0, 0.008, 3.74], [0.0, 8.479, 3.74], [3.239, 5.233, 3.74], [3.239, 3.253, 3.74], [-3.239, 5.233, 3.74], [-3.239, 3.253, 3.74], [0.0, 5.233, 3.74], [0.0, 3.253, 3.74], [-1.612, 7.845, 4.668], [-1.621, 5.862, 4.685], [1.616, 2.616, 4.648], [-4.858, 5.866, 4.657], [1.616, 7.84, 4.665], [1.618, 5.866, 4.654], [-1.621, 2.619, 4.673], [4.862, 5.864, 4.685], [-4.872, 5.219, 6.515], [1.608, 5.232, 6.522], [-1.62, 5.24, 6.568], [4.868, 5.248, 6.572], [1.595, 3.251, 6.509], [-1.597, 8.488, 6.534], [1.59, 8.473, 6.529], [-1.626, 3.255, 6.547], [-3.242, 7.795, 7.359], [3.212, 5.904, 7.429], [-0.002, 2.582, 7.44], [3.21, 7.878, 7.451], [0.017, 5.888, 7.466], [-3.276, 5.828, 7.476], [-0.003, 7.866, 7.512], [0.036, 0.611, 7.509], [3.246, 3.285, 9.166], [3.298, 5.231, 9.281], [-0.095, 5.258, 9.34], [-0.058, 3.293, 9.3], [-3.343, 3.274, 9.354], [-3.315, 5.283, 9.404], [-6.39, 5.234, 9.44], [0.065, 8.459, 9.445], [4.896, 5.892, 10.049], [-1.669, 2.545, 10.072], [1.629, 2.9, 10.16], [-1.668, 5.962, 10.096], [-1.665, 7.858, 10.204], [1.627, 7.628, 10.319], [1.608, 5.593, 10.369], [-4.882, 6.154, 10.427], [3.434, 3.273, 12.292], [-4.752, 6.453, 12.37], [1.728, 5.285, 12.341], [3.623, 6.86, 12.431], [-2.811, 4.997, 12.447], [1.797, 8.601, 12.878], [0.101, 3.283, 12.981], [-0.022, 6.822, 13.11], [-0.061, 10.235, 13.116], [4.166, 5.032, 14.026], [-2.276, 6.779, 14.056], [-2.171, 3.302, 14.13], [2.161, 3.28, 14.475], [2.153, 6.66, 14.489], [-4.32, 5.144, 14.53], [0.148, 4.976, 14.951], [0.144, 1.615, 14.952], [0.168, 8.518, 15.04], [-2.201, 5.066, 15.877], [-2.204, 8.526, 15.823], [4.264, 6.741, 15.855], [2.65, 5.003, 16.645], [-3.816, 3.293, 16.566], [-3.829, 6.805, 16.631], [-5.576, 5.066, 16.649], [0.898, 3.294, 16.638], [0.913, 6.742, 16.637], [5.122, 5.005, 17.362], [-1.376, 3.283, 17.327], [-1.344, 6.82, 17.357], [3.161, 5.028, 19.054], [-3.368, 3.293, 19.004], [-3.316, 6.786, 19.043], [-5.228, 5.092, 19.072], [1.256, 3.296, 19.071], [1.251, 6.719, 19.072], [-0.653, 5.018, 19.091], [-0.608, 8.519, 19.136], [-0.655, 1.569, 19.101], [-2.617, 5.006, 20.779], [-2.598, 8.509, 20.817], [3.849, 6.822, 20.787], [-4.875, 5.07, 21.495], [1.608, 3.298, 21.502], [1.592, 6.74, 21.508], [-0.146, 5.003, 21.502], [-0.152, 8.519, 21.578], [-0.143, 1.585, 21.512], [4.711, 5.067, 22.265], [-1.776, 3.303, 22.323], [-1.758, 6.743, 22.292]]}}], "notes_on_the_results": {"notes": ["at electron barriers under 0.37 eV the Fermi level is inside r²SCAN's own conduction band, whose electrons may hold the barrier up", "the search could add or remove atoms at the chemical potentials given, as if from a reservoir, and the interface energy includes what that gained; had the two crystals been their only source, with pure elements left over, the same cells would give 0.99 J/m², or less if those elements reacted in turn"]}, "run_times": ["structure search with the learned potential PET-MAD (197 atoms): 878 s on 16 vCPUs (AMD EPYC).", "r²SCAN relaxation in our DFT code (197 atoms): 1,180 s on 16 vCPUs (Intel Xeon).", "r²SCAN single point in our DFT code (197 atoms): 595 s on 60 vCPUs (Intel Xeon)."]}